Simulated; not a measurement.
{"material": "amorphous As₃₂Ge₃₂Se₃₆", "nominal_atomic_percent": {"As": 32.0, "Ge": 32.0, "Se": 36.0}, "how_its_cells_were_made": "A learned potential (a NEP) cooled 6 melts of about 100 atoms (starting temperature 1200 K) at 0.7 K/ps, under 0.3 GPa, and another, PET-MAD, annealed them. VASP, in r²SCAN+rVV10 without spin, then relaxed each glass's atoms and volume at 0 K. The melts were cooled under a load, which was chosen to bring six trial glasses near their measured densities. So fast a quench leaves more disorder than a real glass has, and the composition may really crystallise or unmix.", "cell": "Number 3 of 6. One cell's values scatter about the glass's.", "atoms_in_the_cell": {"As": 32, "Ge": 32, "Se": 36}, "structure": {"method": "A learned potential's quench, last relaxed in r²SCAN+rVV10 by our DFT code.", "cubic_cell_side_angstrom": 13.813, "positions_angstrom": {"As": [[3.18, 2.43, 6.73], [13.31, 0.25, 0.88], [8.7, 5.18, 6.6], [3.04, 7.95, 1.54], [12.38, 9.25, 4.68], [1.46, 9.8, 5.88], [4.33, 2.53, 4.49], [10.07, 12.63, 4.55], [9.26, 10.63, 5.94], [5.54, 13.75, 1.45], [2.62, 1.02, 3.46], [6.2, 10.45, 1.06], [6.94, 11.03, 5.07], [7.28, 12.3, 8.39], [2.78, 2.17, 1.25], [4.4, 13.13, 3.5], [8.34, 8.19, 7.67], [0.33, 12.04, 11.79], [5.5, 9.03, 4.87], [11.48, 1.28, 10.94], [9.39, 0.81, 9.7], [9.94, 9.01, 4.14], [11.12, 1.4, 0.72], [2.89, 0.17, 13.6], [2.22, 6.92, 11.64], [10.29, 4.57, 8.4], [11.58, 2.86, 7.2], [10.1, 0.94, 7.24], [10.11, 11.02, 2.63], [0.69, 0.6, 12.52], [10.92, 6.95, 0.66], [1.69, 7.66, 4.71]], "Ge": [[12.96, 2.09, 9.1], [0.54, 9.0, 8.09], [1.19, 11.33, 9.29], [6.99, 6.08, 8.28], [12.59, 11.84, 13.79], [5.3, 2.48, 1.43], [0.74, 6.1, 6.36], [12.41, 3.77, 3.45], [7.71, 11.37, 2.76], [3.67, 10.83, 10.05], [7.9, 0.9, 12.23], [3.89, 8.03, 13.07], [12.08, 5.86, 6.69], [10.95, 6.52, 12.01], [9.13, 8.07, 10.0], [3.83, 10.01, 6.44], [2.71, 3.53, 11.04], [7.13, 8.12, 0.98], [1.46, 9.83, 0.28], [4.91, 3.87, 7.75], [4.95, 5.66, 1.47], [1.79, 4.05, 5.6], [3.95, 1.57, 11.87], [5.49, 12.59, 10.02], [4.44, 9.68, 2.62], [6.96, 9.9, 8.73], [11.96, 12.67, 10.78], [9.18, 13.49, 0.43], [11.6, 3.81, 0.08], [6.82, 2.13, 7.7], [6.05, 13.19, 6.36], [11.99, 13.2, 7.35]], "Se": [[12.96, 10.04, 1.4], [4.32, 4.85, 9.9], [2.23, 4.88, 12.94], [9.31, 8.72, 0.29], [12.39, 12.37, 5.18], [0.28, 0.25, 8.06], [12.27, 4.52, 11.73], [5.9, 2.67, 12.78], [11.38, 11.41, 8.84], [11.46, 8.36, 10.57], [4.61, 9.01, 8.66], [3.74, 12.33, 6.84], [7.67, 9.66, 10.99], [4.16, 0.73, 9.68], [12.04, 8.41, 7.01], [1.5, 6.86, 8.46], [8.37, 3.0, 9.52], [6.89, 6.6, 2.75], [3.27, 4.59, 3.74], [5.24, 5.9, 6.53], [10.54, 11.79, 12.52], [2.84, 11.43, 2.78], [4.13, 10.29, 12.37], [0.4, 8.08, 12.67], [0.93, 3.64, 9.37], [8.77, 6.04, 11.2], [10.79, 1.99, 3.01], [13.47, 4.4, 1.41], [10.96, 5.32, 4.54], [9.62, 4.93, 0.86], [0.16, 2.52, 4.73], [13.49, 7.52, 3.41], [7.93, 3.1, 5.74], [6.54, 12.71, 12.14], [5.99, 6.84, 13.03], [7.62, 0.01, 2.69]]}}, "density": {"method": "The volume that VASP's r²SCAN+rVV10 gave after the learned potential's quench.", "known_error": "It was about 4% under the measured density in 32 chalcogenide glasses and films.", "g_per_cm3": 4.77}, "thermal_conductivity": {"method": "Calculated by the harmonic theory of Allen and Feldman, in r²SCAN+rVV10 without spin, by our plane-wave PAW DFT code. That relaxed the cell's atoms again at its volume, to 0.003 eV/Å, and found its force constants by perturbation theory, at 300 eV and Γ. They were interpolated to 4×4×4 wavevectors, with the long-ranged forces of the Born charges. A mode's diffusivity sums its couplings to the others by the heat flux, and we gave that sum's delta function a Gaussian's standard deviation of 0.44 meV, which is four spacings of the lower half of the modes. The modes have Bose–Einstein statistics, and the structure is frozen at every temperature. Anharmonicity, the long free paths of sound waves, any electrons' heat and a film's interfaces are left out.", "known_error": "It usually reads low, and it failed its check on changes. For about 35 chalcogenide glasses and films at room temperature, it gave a median of about 0.75 of the measured value, and 0.6 to 1.15 for eight in ten. Most bulk selenides read about 0.7, as did Ge₂Sb₂Te₅, the best-measured film, while one laboratory's films and two Te-rich glasses mostly read high. It followed the changes among bulk Ge–Ga–Se glasses, but among like tellurides it did worse than assuming none. Other temperatures are unchecked, and many such glasses soften or crystallise below 600 K.", "at_300_k_w_per_m_k": 0.195, "along_x_y_and_z_at_300_k_w_per_m_k": [0.2, 0.193, 0.192], "by_temperature_w_per_m_k": {"100 K": 0.174, "150 K": 0.186, "200 K": 0.191, "250 K": 0.193, "300 K": 0.195, "400 K": 0.196, "500 K": 0.197, "600 K": 0.198}}, "dielectric_response": {"method": "Perturbation theory in r²SCAN+rVV10 by our DFT code, on one shifted k-point, with the ions' part from the harmonic modes at Γ. One soft mode can dominate that part in a cell.", "known_error": "These weren't checked against measurements, and defect levels in a quenched cell's gap can inflate them. In 99 chalcogenide cells the electronic constant was a median 6% above that of a method in VASP, and the static one 9%. In this cell, the program warned that the k-points may be too few for this response.", "electronic_dielectric_constant": 13.3, "static_dielectric_constant": 23.0, "mean_born_charges_e": {"As": 0.03, "Ge": 1.89, "Se": -1.7}}, "run_times": ["r²SCAN+rVV10 relaxation, perturbation theory with a field and Allen–Feldman sums in our DFT code (100 atoms): 872 s on 16 vCPUs (AMD EPYC)."]}